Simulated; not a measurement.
{"material": "Ni(111) on TiN(001) (rock salt structure)", "family": "metal films on conducting carbides and nitrides", "design": {"metal": "Ni(111)", "substrate": "TiN(001)"}, "interface": "Ni(111) on TiN(001) (rock salt structure)", "metal_structure": "fcc", "model": "A clean film on a clean face, at 0 K. It is strained to a common cell with at least six of its atoms to a layer, and never to a smaller one or a multiple of that, even where the two lattices match, so it usually meets the face at many different sites. The work of adhesion is the work to part them, or twice the metal's surface energy if that is less. The contact angle follows from it by the Young–Dupré equation.", "method": "r²SCAN+rVV10 with PAW at 450 eV, in the DFT code. The learned potential PET-MAD searched for the face's reconstruction and the film's placing, and DFT relaxed the lowest that it found, with the ceramic's lower half held and the film's outer layers rigid. There is no dipole correction. Each material's crystal and surface energy, and an insulator's band edges, were calculated once beforehand, and aren't among this design's timed runs.", "check_against_measurements": {"summary": "The work of adhesion was compared with published wetting, mostly read at second hand (Samsonov 1980, Xiao 1996, Nicholas 1998, Frage 2002, and others). Nearly all is of liquid drops, whose works were divided by 0.78, the median ratio of the liquids' measured tensions to the calculated surface energies. Only six pairs on these crystals were scored, too few for a verdict. Changes between Ag, Cu, Co and Ni on TiN were 0.89 J/m² off, against 1.68 for predicting none. The one change of substrate was 2.7 J/m² off, against a single doubtful angle for Co on ZrN, so the least change is supported only for a change of metal. On TiN and TiC, Ag, Cu, Co and Sn came out 0.5 to 1.2 J/m² too high. Pairs that reacted in the laboratory or were disputed were left out, though some are allowed here, such as Co on TiC. The angle was not scored, and the height is unchecked. Those six are all on the rock salt structure. Two that were found later, Cu on Mo₂C and Ag on Ti₂SnC, were missed by 0.1 and 0.2 J/m². The second was calculated to wet fully, so its value is just twice silver's surface energy. The other structures are unchecked, as are films of Sb, Bi and compounds.", "properties": {"work of adhesion": {"bar": "missed, with an error in a change of 1.30 J/m² where at most 0.45 was allowed, on 4 independent changes where 8 were needed", "least_change_taken_as_resolved": "1.5 J/m²"}}}, "warnings": ["The pair was screened for reactions by a potential with no spin, which can miss this metal's."], "work_of_adhesion_J_per_m2": 2.78, "work_to_part_J_per_m2": 2.78, "work_to_part_before_sides_relax_J_per_m2": 3.78, "work_to_part_by_PET_MAD_J_per_m2": 2.13, "contact_angle_degrees": 83, "metal_surface_energy_J_per_m2": 2.47, "ceramic_surface_energy_mean_of_both_faces_J_per_m2": 1.86, "first_layer_above_highest_ceramic_atom_angstrom": 2.07, "first_layer_to_nearest_ceramic_atom": {"Ni–Ti": {"least_angstrom": 2.32, "mean_angstrom": 2.51}, "Ni–N": {"least_angstrom": 1.98, "mean_angstrom": 2.5}}, "area_angstrom2": 71.4, "film_principal_strains": [-0.0048, -0.015], "angle_as_laid_between_film_shortest_in_plane_bond_and_face_shortest_repeat_degrees": 15.3, "k_mesh": [6, 2, 1], "structure_relaxed_by_PET_MAD": {"cell_angstrom": [[2.988, 2.988, 0.0], [-11.951, 11.951, 0.0], [0.0, 0.0, 25.633]], "elements": ["Ti", "Ti", "Ti", "Ti", "Ti", "Ti", "Ti", "Ti", "N", "N", "N", "N", "N", "N", "N", "N", "Ti", "Ti", "Ti", "Ti", "Ti", "Ti", "Ti", "Ti", "N", "N", "N", "N", "N", "N", "N", "N", "Ti", "Ti", "Ti", "Ti", "Ti", "Ti", "Ti", "Ti", "N", "N", "N", "N", "N", "N", "N", "N", "Ti", "Ti", "Ti", "Ti", "Ti", "Ti", "Ti", "Ti", "N", "N", "N", "N", "N", "N", "N", "N", "Ni", "Ni", "Ni", "Ni", "Ni", "Ni", "Ni", "Ni", "Ni", "Ni", "Ni", "Ni", "Ni", "Ni", "Ni", "Ni", "Ni", "Ni", "Ni", "Ni", "Ni", "Ni", "Ni", "Ni", "Ni", "Ni", "Ni", "Ni", "Ni", "Ni", "Ni", "Ni", "Ni", "Ni", "Ni", "Ni", "Ni", "Ni", "Ni", "Ni", "Ni", "Ni", "Ni", "Ni", "Ni", "Ni", "Ni", "Ni", "Ni", "Ni", "Ni", "Ni", "Ni", "Ni", "Ni", "Ni"], "positions_angstrom": [[-7.469, 10.456, 5.66], [-7.469, 13.444, 5.66], [-4.482, 7.469, 5.66], [-4.482, 10.456, 5.66], [-1.494, 4.481, 5.66], [-1.494, 7.469, 5.66], [1.494, 1.493, 5.66], [1.494, 4.481, 5.66], [-8.963, 11.95, 5.5], [2.987, 2.987, 5.5], [-5.976, 8.963, 5.5], [-5.976, 11.95, 5.5], [-2.988, 5.975, 5.5], [-2.988, 8.963, 5.5], [-0.0, 2.987, 5.5], [-0.0, 5.975, 5.5], [-8.963, 8.963, 7.657], [-8.963, 11.95, 7.657], [-5.975, 5.975, 7.657], [-5.975, 8.963, 7.657], [-2.988, 2.988, 7.657], [-2.988, 5.975, 7.657], [0.0, 0.0, 7.657], [-0.0, 2.988, 7.657], [-7.469, 10.457, 7.657], [-10.457, 10.457, 7.657], [-4.482, 7.469, 7.657], [-7.469, 7.469, 7.657], [-1.494, 4.481, 7.657], [-4.482, 4.481, 7.657], [1.494, 1.494, 7.657], [-1.494, 1.494, 7.657], [-7.471, 10.461, 9.758], [-10.452, 10.454, 9.752], [-4.476, 7.466, 9.757], [-7.468, 7.47, 9.729], [-1.494, 4.482, 9.736], [-4.484, 4.486, 9.753], [1.495, 1.494, 9.737], [-1.493, 1.494, 9.751], [-8.957, 11.947, 9.819], [0.004, -0.002, 9.798], [-5.972, 8.962, 9.786], [-8.962, 8.966, 9.827], [-2.988, 5.978, 9.82], [-5.969, 5.972, 9.827], [0.003, 2.987, 9.815], [-2.987, 2.988, 9.796], [-5.967, 11.944, 12.016], [-8.962, 11.952, 11.958], [-2.994, 8.97, 12.008], [-5.974, 8.963, 11.855], [0.019, 5.957, 11.894], [-2.984, 5.974, 11.967], [2.97, 3.006, 11.902], [-0.003, 2.986, 12.038], [-7.449, 10.443, 11.923], [-7.476, 13.457, 11.888], [-4.493, 7.486, 11.919], [-4.478, 10.457, 11.831], [-1.487, 4.478, 11.843], [-1.478, 7.458, 11.895], [1.494, 1.497, 11.848], [1.495, 4.482, 11.843], [0.703, 5.326, 14.175], [0.045, 3.006, 14.345], [-1.096, 7.113, 13.828], [-1.627, 4.656, 13.781], [-2.729, 8.762, 14.32], [-3.353, 6.398, 14.281], [-4.457, 10.461, 13.773], [-5.0, 8.026, 13.914], [-6.153, 12.186, 14.324], [-6.884, 9.91, 13.932], [-7.802, 13.818, 13.824], [-8.515, 11.558, 14.274], [-9.579, 15.61, 14.19], [-10.258, 13.288, 13.785], [-1.379, 3.343, 16.16], [1.016, 3.983, 16.218], [-3.069, 4.975, 16.075], [-0.76, 5.654, 16.003], [-4.762, 6.772, 16.196], [-2.391, 7.371, 16.191], [-6.494, 8.421, 15.923], [-4.171, 9.091, 16.096], [-8.145, 10.155, 16.198], [-5.825, 10.746, 16.101], [-9.942, 11.846, 16.069], [-7.548, 12.524, 16.189], [-11.572, 13.539, 16.165], [-9.262, 14.154, 16.013], [-0.369, 4.305, 18.131], [-1.009, 1.957, 18.131], [-2.076, 6.012, 18.131], [-2.716, 3.664, 18.131], [-3.784, 7.719, 18.131], [-4.424, 5.372, 18.131], [-5.491, 9.426, 18.131], [-6.131, 7.079, 18.131], [-7.198, 11.133, 18.131], [-7.838, 8.786, 18.131], [-8.905, 12.841, 18.131], [-9.545, 10.493, 18.131], [-10.612, 14.548, 18.131], [-11.252, 12.2, 18.131], [0.627, 5.3, 20.132], [-0.013, 2.953, 20.132], [-1.08, 7.008, 20.132], [-1.721, 4.66, 20.132], [-2.788, 8.715, 20.132], [-3.428, 6.368, 20.132], [-4.495, 10.422, 20.132], [-5.135, 8.075, 20.132], [-6.202, 12.129, 20.132], [-6.842, 9.782, 20.132], [-7.909, 13.837, 20.132], [-8.55, 11.489, 20.132], [-9.616, 15.544, 20.132], [-10.257, 13.196, 20.132]]}, "structure_relaxed_by_DFT": {"cell_angstrom": [[2.988, 2.988, 0.0], [-11.951, 11.951, 0.0], [0.0, 0.0, 25.633]], "elements": ["Ti", "Ti", "Ti", "Ti", "Ti", "Ti", "Ti", "Ti", "N", "N", "N", "N", "N", "N", "N", "N", "Ti", "Ti", "Ti", "Ti", "Ti", "Ti", "Ti", "Ti", "N", "N", "N", "N", "N", "N", "N", "N", "Ti", "Ti", "Ti", "Ti", "Ti", "Ti", "Ti", "Ti", "N", "N", "N", "N", "N", "N", "N", "N", "Ti", "Ti", "Ti", "Ti", "Ti", "Ti", "Ti", "Ti", "N", "N", "N", "N", "N", "N", "N", "N", "Ni", "Ni", "Ni", "Ni", "Ni", "Ni", "Ni", "Ni", "Ni", "Ni", "Ni", "Ni", "Ni", "Ni", "Ni", "Ni", "Ni", "Ni", "Ni", "Ni", "Ni", "Ni", "Ni", "Ni", "Ni", "Ni", "Ni", "Ni", "Ni", "Ni", "Ni", "Ni", "Ni", "Ni", "Ni", "Ni", "Ni", "Ni", "Ni", "Ni", "Ni", "Ni", "Ni", "Ni", "Ni", "Ni", "Ni", "Ni", "Ni", "Ni", "Ni", "Ni", "Ni", "Ni", "Ni", "Ni"], "positions_angstrom": [[-7.469, 10.456, 5.66], [-7.469, 13.444, 5.66], [-4.482, 7.469, 5.66], [-4.482, 10.456, 5.66], [-1.494, 4.481, 5.66], [-1.494, 7.469, 5.66], [1.494, 1.493, 5.66], [1.494, 4.481, 5.66], [-8.963, 11.95, 5.5], [2.987, 2.987, 5.5], [-5.976, 8.963, 5.5], [-5.976, 11.95, 5.5], [-2.988, 5.975, 5.5], [-2.988, 8.963, 5.5], [-0.0, 2.987, 5.5], [-0.0, 5.975, 5.5], [-8.963, 8.963, 7.657], [-8.963, 11.95, 7.657], [-5.975, 5.975, 7.657], [-5.975, 8.963, 7.657], [-2.988, 2.988, 7.657], [-2.988, 5.975, 7.657], [0.0, 0.0, 7.657], [0.0, 2.988, 7.657], [-7.469, 10.457, 7.657], [-10.457, 10.457, 7.657], [-4.482, 7.469, 7.657], [-7.469, 7.469, 7.657], [-1.494, 4.481, 7.657], [-4.482, 4.481, 7.657], [1.494, 1.494, 7.657], [-1.494, 1.494, 7.657], [-7.475, 10.466, 9.744], [-10.449, 10.453, 9.752], [-4.471, 7.462, 9.745], [-7.467, 7.471, 9.734], [-1.488, 4.481, 9.743], [-4.485, 4.489, 9.752], [1.494, 1.499, 9.744], [-1.491, 1.495, 9.729], [-8.959, 11.95, 9.817], [0.003, 0.002, 9.798], [-5.973, 8.964, 9.788], [-8.964, 8.967, 9.82], [-2.987, 5.978, 9.818], [-5.97, 5.974, 9.821], [0.003, 2.989, 9.808], [-2.985, 2.989, 9.797], [-5.961, 11.943, 11.994], [-8.956, 11.951, 11.943], [-2.993, 8.975, 11.989], [-5.973, 8.966, 11.84], [0.027, 5.956, 11.878], [-2.984, 5.979, 11.947], [2.97, 3.013, 11.881], [0.006, 2.993, 12.014], [-7.446, 10.441, 11.883], [-7.48, 13.462, 11.878], [-4.496, 7.492, 11.887], [-4.479, 10.458, 11.828], [-1.489, 4.483, 11.846], [-1.474, 7.455, 11.88], [1.498, 1.496, 11.848], [1.499, 4.486, 11.8], [0.675, 5.315, 14.21], [0.019, 2.99, 14.33], [-1.11, 7.092, 13.869], [-1.665, 4.65, 13.832], [-2.745, 8.747, 14.327], [-3.386, 6.397, 14.294], [-4.476, 10.448, 13.81], [-5.038, 8.037, 13.972], [-6.176, 12.178, 14.328], [-6.884, 9.883, 13.986], [-7.832, 13.813, 13.865], [-8.525, 11.537, 14.291], [-9.606, 15.596, 14.217], [-10.273, 13.259, 13.832], [-1.372, 3.332, 16.191], [0.999, 3.968, 16.238], [-3.061, 5.002, 16.115], [-0.736, 5.667, 16.065], [-4.768, 6.751, 16.225], [-2.409, 7.368, 16.217], [-6.481, 8.438, 15.989], [-4.152, 9.091, 16.14], [-8.168, 10.152, 16.225], [-5.828, 10.767, 16.141], [-9.918, 11.857, 16.114], [-7.551, 12.51, 16.217], [-11.586, 13.547, 16.192], [-9.252, 14.182, 16.068], [-0.369, 4.305, 18.172], [-1.009, 1.958, 18.172], [-2.076, 6.012, 18.172], [-2.716, 3.665, 18.172], [-3.783, 7.72, 18.172], [-4.423, 5.372, 18.172], [-5.49, 9.427, 18.172], [-6.13, 7.079, 18.172], [-7.198, 11.134, 18.172], [-7.838, 8.787, 18.172], [-8.905, 12.841, 18.172], [-9.545, 10.494, 18.172], [-10.612, 14.548, 18.172], [-11.252, 12.201, 18.172], [0.627, 5.301, 20.173], [-0.013, 2.954, 20.173], [-1.08, 7.008, 20.173], [-1.72, 4.661, 20.173], [-2.787, 8.716, 20.173], [-3.427, 6.368, 20.173], [-4.494, 10.423, 20.173], [-5.135, 8.075, 20.173], [-6.202, 12.13, 20.173], [-6.842, 9.782, 20.173], [-7.909, 13.837, 20.173], [-8.549, 11.49, 20.173], [-9.616, 15.544, 20.173], [-10.256, 13.197, 20.173]]}, "run_times": ["search of a film's placings with PET-MAD (120 atoms): 66 s on 16 vCPUs (Intel Xeon).", "r²SCAN+rVV10 relaxation of a slab (120 atoms): 478 s on 60 vCPUs (AMD EPYC).", "r²SCAN+rVV10 relaxation of a slab, 4 runs (56 to 64 atoms): 81 to 1,006 s each on 16 vCPUs (AMD EPYC, Intel Xeon)."]}